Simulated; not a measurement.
{"series": "added X (16.7 per nm², or 3/2 for each (1×1) cell of the unreconstructed face), on bare Cu(110)", "what_changes": "the halogen X", "about": "These values are gathered from the members' own records, and the series may have further members that aren't given here. A pair of members is compared in the methods that have both. The methods disagree on it if two put it in opposite orders, each by more than any stated margin, and it's otherwise too close to tell if one is within that margin. Signs are counted likewise. A percentage is null where the mean size is within the margin. Agreement between methods doesn't show that they're right.", "quantities": [{"quantity": "the mean energy of 1/2 X₂(g) → X(surface), in eV", "methods_and_checks": ["r²SCAN+rVV10, on the lowest structures that a search on learned potentials and DFT's relaxations found. A mean or a change counts from the starting surface. RPBE and rev-vdW-DF2 are single points on the r²SCAN+rVV10 structures and lattice, and of those only rev-vdW-DF2 has dispersion. The cell keeps the untreated lattice, so a modified layer can be strained. Energies have no zero-point, thermal or spin–orbit terms, and none is a barrier. Against measurements, r²SCAN+rVV10 overbound atoms on metals by a mean 12% of their bonds (28% for halogens), where RPBE erred by 5%, and its shifts of levels were off by 38%. Both missed our marks."], "members": [{"member": "F", "note": "Back bonds broken in the cell: 19. Added atoms that lie beneath a neighbour: 6. Atoms other than H, N, O, S and halogens that lie over 1.2 Å from the starting places that they best match: 3 Cu (up to 2.8 Å; 3 lifted by over 1.5 Å, and at most 2.2).", "r²SCAN+rVV10": -3.03, "RPBE": -2.34, "rev-vdW-DF2": -2.64}, {"member": "Cl", "note": "Back bonds broken in the cell: 34. Added atoms that lie beneath a neighbour: 4. Atoms other than H, N, O, S and halogens that lie over 1.2 Å from the starting places that they best match: 6 Cu (up to 5.4 Å; 6 lifted by over 1.5 Å, and at most 5.2). New bonds among the surface's own atoms: 9 Cu–Cu.", "r²SCAN+rVV10": -1.74, "RPBE": -1.12, "rev-vdW-DF2": -1.49}, {"member": "Br", "note": "Back bonds broken in the cell: 26. Added atoms that lie beneath a neighbour: 2. Atoms other than H, N, O, S and halogens that lie over 1.2 Å from the starting places that they best match: 4 Cu (up to 6.0 Å; 4 lifted by over 1.5 Å, and at most 4.7). Its own record lists a doubt.", "r²SCAN+rVV10": -1.48, "RPBE": -0.86, "rev-vdW-DF2": -1.25}], "agreement": {"margin": 0.03, "all methods": {"on_each_member's_sign": {"agree": 3, "disagree": 0}, "on_each_pair's_order": {"agree": 3, "disagree": 0}}, "RPBE against r²SCAN+rVV10": {"on_each_member's_sign": {"agree": 3, "disagree": 0}, "on_each_pair's_order": {"agree": 3, "disagree": 0}, "mean_difference": 0.643, "mean_absolute_difference_as_percent_of_the_mean_size": 30.9, "mean_absolute_difference_in_changes_between_members_as_percent_of_their_mean_size": 4.5}, "rev-vdW-DF2 against r²SCAN+rVV10": {"on_each_member's_sign": {"agree": 3, "disagree": 0}, "on_each_pair's_order": {"agree": 3, "disagree": 0}, "mean_difference": 0.29, "mean_absolute_difference_as_percent_of_the_mean_size": 13.9, "mean_absolute_difference_in_changes_between_members_as_percent_of_their_mean_size": 10.3}}}, {"quantity": "the change of the work function, in eV", "methods_and_checks": ["r²SCAN+rVV10, on the lowest structures that a search on learned potentials and DFT's relaxations found. A mean or a change counts from the starting surface. RPBE and rev-vdW-DF2 are single points on the r²SCAN+rVV10 structures and lattice, and of those only rev-vdW-DF2 has dispersion. The cell keeps the untreated lattice, so a modified layer can be strained. Energies have no zero-point, thermal or spin–orbit terms, and none is a barrier. Against measurements, r²SCAN+rVV10 overbound atoms on metals by a mean 12% of their bonds (28% for halogens), where RPBE erred by 5%, and its shifts of levels were off by 38%. Both missed our marks. A rebuilt layer's shift of levels depends on the structure that its search ended in, which all the methods share. In 76 such layers a second search moved it by a mean 22% (0.24 eV) in r²SCAN+rVV10, and by up to 2 eV, with a change of sign. It moved 78 plain overlayers' shifts by a mean 4%, and seven of those by 0.05 to 0.5 eV."], "members": [{"member": "F", "r²SCAN+rVV10": 1.81, "RPBE": 1.86, "rev-vdW-DF2": 1.9}, {"member": "Cl", "r²SCAN+rVV10": 1.1, "RPBE": 1.12, "rev-vdW-DF2": 1.03}, {"member": "Br", "note": "Its own record lists a doubt.", "RPBE": 1.33, "rev-vdW-DF2": 1.22}]}, {"quantity": "the energy to take off Cu(g), in eV", "methods_and_checks": ["r²SCAN+rVV10. Each value is one local removal from the lowest structure that a search found, with ligands from within 5 Å. What stays behind was only relaxed, so a value is an upper bound, and can jump by several eV between members with the atom that was within reach and how well its hole heals. All the methods share those structures, so their agreement doesn't make such a jump a trend in etching. None has been checked against a measurement. RPBE and rev-vdW-DF2 are single points on the r²SCAN+rVV10 structures and lattice, and of those only rev-vdW-DF2 has dispersion. The cell keeps the untreated lattice, so a modified layer can be strained. Energies have no zero-point, thermal or spin–orbit terms, and none is a barrier."], "members": [{"member": "F", "note": "Bonds cut: 6 Cu–Cu and 2 Cu–F.", "r²SCAN+rVV10": 4.42, "RPBE": 3.02, "rev-vdW-DF2": 3.79}, {"member": "Cl", "note": "Bonds cut: 5 Cu–Cu and 4 Cu–Cl. Its own record lists a doubt.", "r²SCAN+rVV10": 4.06, "RPBE": 3.01, "rev-vdW-DF2": 3.54}, {"member": "Br", "note": "Bonds cut: 4 Cu–Br. Its own record lists a doubt.", "RPBE": 3.73, "rev-vdW-DF2": 4.4}]}, {"quantity": "the energy to take off CuX(g), in eV", "methods_and_checks": ["r²SCAN+rVV10. Each value is one local removal from the lowest structure that a search found, with ligands from within 5 Å. What stays behind was only relaxed, so a value is an upper bound, and can jump by several eV between members with the atom that was within reach and how well its hole heals. All the methods share those structures, so their agreement doesn't make such a jump a trend in etching. None has been checked against a measurement. RPBE and rev-vdW-DF2 are single points on the r²SCAN+rVV10 structures and lattice, and of those only rev-vdW-DF2 has dispersion. The cell keeps the untreated lattice, so a modified layer can be strained. Energies have no zero-point, thermal or spin–orbit terms, and none is a barrier."], "members": [{"member": "F", "note": "Bonds cut: 6 Cu–Cu and 3 Cu–F. It had 1 of its 1 ligand already.", "r²SCAN+rVV10": 3.77, "RPBE": 1.97, "rev-vdW-DF2": 3.0}, {"member": "Cl", "note": "Bonds cut: 3 Cu–Cu and 3 Cu–Cl. It had 1 of its 1 ligand already. Its own record lists a doubt.", "r²SCAN+rVV10": 3.18, "RPBE": 1.48, "rev-vdW-DF2": 2.64}, {"member": "Br", "note": "Bonds cut: 4 Cu–Br. It had 1 of its 1 ligand already. Its own record lists a doubt.", "RPBE": 1.5, "rev-vdW-DF2": 2.6}]}, {"quantity": "the energy to take off CuX₂(g), in eV", "methods_and_checks": ["r²SCAN+rVV10. Each value is one local removal from the lowest structure that a search found, with ligands from within 5 Å. What stays behind was only relaxed, so a value is an upper bound, and can jump by several eV between members with the atom that was within reach and how well its hole heals. All the methods share those structures, so their agreement doesn't make such a jump a trend in etching. None has been checked against a measurement. RPBE and rev-vdW-DF2 are single points on the r²SCAN+rVV10 structures and lattice, and of those only rev-vdW-DF2 has dispersion. The cell keeps the untreated lattice, so a modified layer can be strained. Energies have no zero-point, thermal or spin–orbit terms, and none is a barrier."], "members": [{"member": "F", "note": "Bonds cut: 5 Cu–F. It had 2 of its 2 ligands already.", "r²SCAN+rVV10": 3.25, "RPBE": 1.63, "rev-vdW-DF2": 2.46}, {"member": "Cl", "note": "Bonds cut: 4 Cu–Cl and 3 Cu–Cu. It had 2 of its 2 ligands already.", "r²SCAN+rVV10": 2.62, "RPBE": 0.82, "rev-vdW-DF2": 2.11}, {"member": "Br", "note": "Bonds cut: 4 Cu–Br. It had 2 of its 2 ligands already. Its own record lists a doubt.", "RPBE": 0.31, "rev-vdW-DF2": 1.73}]}]}